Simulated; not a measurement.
{"step": "Al(N(CH3)2)Cl2* → AlCl2* + N(CH3)2*", "face": "Al₃Sc(111)", "about": "Part of a network of reactions for the thermal atomic layer deposition of Al3Sc on itself. The slab was cut from the crystal at rev-vdW-DF2's lattice (a = 4.094 Å), and is 7.3 Å thick, with its lowest 50% of atoms held and Al and Sc outermost. In rev-vdW-DF2 it had the lowest surface energy of 9 endings of 5 low-index faces that aren't polar, each in its smallest cell, at chemical potentials midway between those of the film's equilibria with its two neighbouring solids. In rev-vdW-DF2's tests of this slab with Cl, CO and an adatom, a finer k-mesh than the energies' moved an energy of adsorption by up to 0.03 eV (2.3%), a wider cell (where the site was the same) by 0.04 eV (2.8%), and more held layers by 0.11 eV (7.6%), where the percentages are of those energies' mean size.", "method": "Plane-wave PAW DFT in our DFT code. rev-vdW-DF2 made the structures and vibrations, from starts that learned potentials proposed, and r²SCAN+rVV10, optB88-vdW and RPBE are single points on those structures. optB88-vdW is close kin to rev-vdW-DF2, so their agreement shows little, and RPBE has no dispersion, so it binds large fragments too weakly. A star marks what is adsorbed. Each fragment is alone in its cell on a clean face, where a film that grows is crowded and rough. Energies are electronic, with no zero-point energy unless they say so. The slab is Al48Sc16, with its lowest 32 atoms held, in a cell of 1.16 nm² by 25 Å, with a dipole correction. Its k-mesh is 2×2 shifted for structures and 3×3 shifted for energies, which are extrapolated from a Gaussian smearing of 0.2 eV. Each energy had a search for lower electronic states. rev-vdW-DF2's also tested for a magnet, and the other methods have spin only where it found one. Wavenumbers are with the slab held still, so by the reduced mass the stretch of a bond to one of its atoms is too low, by up to about half where that atom is much the lighter. Reactants and products are each at their lowest found, and apart, from runs that aren't among those timed here. Free molecules and solids were relaxed in rev-vdW-DF2 too, in cells and meshes of their own, and each method has one cutoff for them and the slab. Atoms count as bonded within 1.22 times the sum of their covalent radii plus 0.1 Å, and hollows of different stacking aren't told apart.", "search": "The learned potential PET-MAD began 18 scans and 40 guesses with the bonds half made, and refined the lowest, which it also tried at 24 other places. Another learned potential climbed from 32 copies of the lowest tops. DFT tried 4 of the lowest paths, and a lower one may exist. Moves between sites and conformers are taken to be faster than the step. One calculator jumped between all these structures, which is the likely cause of any warning on its trajectory's energy.", "known_errors": ["Against 15 barriers of small molecules on Ru, Rh, Ir and NiAl, derived from measurements (three are those of functionals that match molecular beams, one of them RPBE), the mean absolute error was 0.41 eV (46% of the mean size) in rev-vdW-DF2, 0.50 (55%) in r²SCAN+rVV10, 0.35 (39%) in optB88-vdW and 0.16 (18%) in RPBE. On average rev-vdW-DF2 put the 7 from the gas 0.56 eV (77%) too low, the 5 splittings on the surface 0.29 eV (31%) too low and the 3 recombinations 0.28 eV (22%) too high. In rev-vdW-DF2, 29 differences between them of over 0.2 eV (0.87 on average) were 58% off, and 86% had the right sign. So rev-vdW-DF2 missed our pass mark (0.2 eV and 25%, with differences under 50% off and 85% right in sign). RPBE met it. Trends between faces are barely tested. No measured case had a halogen, a precursor or a large ligand, or was on Mo or a silicide.", "In all 26 whole reactions that were checked against tabulated enthalpies (of metal halides, carbonyls and RuO₄), all four methods put the way from the gaseous precursor to the film too far uphill, by a mean 1.6 to 1.9 eV a molecule (47% to 57% of the mean size). Their spread doesn't show this error, and how it's shared among the steps is unknown.", "A random 162 steps were searched again on PET-MAD alone, about three times as hard and from another seed. In rev-vdW-DF2 its top was over 0.1 eV lower (about 14% of a typical barrier) in 24, and that much higher in 11. Only 10 of the lower ones were converged saddles that lead to the products, and those were at most 0.5 eV lower.", "As a test of the program alone, VASP made r²SCAN+rVV10 single points on the same structures for 1099 steps of smaller fragments without spin. Its barriers differed from our DFT code's by a mean 0.004 eV (0.6% of their mean size), and by at most 0.03."], "outcome": "The top is a saddle that was converged on DFT's forces, with a negative curvature along its mode. DFT relaxations from its two sides gave the structures before and after it. Those could stop at 0.05 eV/Å, so either may be a shelf and no true minimum.", "top_above_the_reactants_eV": {"rev-vdW-DF2": 0.83, "r²SCAN+rVV10": 0.87, "optB88-vdW": 0.89, "RPBE": 0.94, "range": "0.11 eV, 12% of their mean size (0.06 eV without RPBE)"}, "top_above_the_free_molecule_eV": {"rev-vdW-DF2": -1.2, "r²SCAN+rVV10": -1.26, "optB88-vdW": -1.22, "RPBE": 0.12, "range": "1.38 eV, 145% of their mean size (0.06 eV without RPBE)", "signs": "differ, but only by RPBE's"}, "reaction_energy_eV": {"rev-vdW-DF2": 0.38, "r²SCAN+rVV10": 0.4, "optB88-vdW": 0.42, "RPBE": 0.28, "range": "0.14 eV, 38% of their mean size (0.04 eV without RPBE)", "signs": "agree"}, "rates": {"about": "By transition-state theory, at kT/h over the highest in free energy of the top and the two sides, with no tunnelling, diffusion or count of equivalent paths. Where two fragments meet, a constant is per site, and is to be multiplied by both coverages. The adsorbate's atoms vibrate harmonically on a rigid slab, with imaginary modes and those under 50 cm⁻¹ raised to that, which understates the entropy of what is loosely bound.", "°C": [200, 300, 400], "forward": {"rev-vdW-DF2_zero_point_change_to_the_top_eV": -0.08, "rev-vdW-DF2_prefactor_over_the_top_at_300_°C_per_s": "2.5e+13", "log10_rate_constant_per_s": {"rev-vdW-DF2": [5.3, 6.8, 7.8], "r²SCAN+rVV10": [4.9, 6.4, 7.5], "optB88-vdW": [4.7, 6.3, 7.4], "RPBE": [4.1, 5.8, 7.0], "range": [1.2, 1.0, 0.8], "range_without_RPBE": [0.6, 0.5, 0.4]}}, "backward": {"rev-vdW-DF2_zero_point_change_to_the_top_eV": -0.03, "rev-vdW-DF2_prefactor_over_the_top_at_300_°C_per_s": "3.3e+12", "log10_rate_constant_per_s": {"rev-vdW-DF2": [8.0, 8.8, 9.4], "r²SCAN+rVV10": [7.8, 8.6, 9.2], "optB88-vdW": [7.8, 8.7, 9.3], "RPBE": [5.8, 7.0, 7.8], "range": [2.2, 1.8, 1.6], "range_without_RPBE": [0.2, 0.2, 0.2]}}, "from_the_gas": {"about": "Of an ideal gas that is trapped at every collision, and then either leaves or takes this step, on 15 sites a nm².", "collisions_per_site_and_s_at_10_Pa": [6800.0, 6200.0, 5700.0], "log10_chance_per_collision": {"rev-vdW-DF2": [0.0, 0.0, 0.0], "r²SCAN+rVV10": [0.0, 0.0, 0.0], "optB88-vdW": [0.0, 0.0, 0.0], "RPBE": [-6.1, -5.8, -5.5], "range": [6.1, 5.8, 5.5], "range_without_RPBE": [0.0, 0.0, 0.0]}}}, "in_rev-vdW-DF2": {"apart": {"Al(N(CH3)2)Cl2*": "Al to 2 Al and 1 Sc; N to 1 Al; Cl to 1 Sc", "AlCl2*": "Al to 2 Al and 1 Sc; Cl to 1 Sc", "N(CH3)2*": "N to 1 Al and 1 Sc"}, "along_the_path": {"before": {"eV_against_the_top_on_the_structures_mesh": -0.84, "parting_Al1–N6_Å": 1.94, "bonded": "Al to 2 Al and 1 Sc; N to 1 Al; Cl to 1 Sc"}, "top": {"eV_against_the_top_on_the_structures_mesh": 0.0, "parting_Al1–N6_Å": 2.98, "bonded": "Al to 2 Al and 1 Sc; C to 1 Sc; N to 1 Al and 1 Sc; Cl to 1 Sc"}, "after": {"eV_against_the_top_on_the_structures_mesh": -0.43, "parting_Al1–N6_Å": 4.76, "bonded": "Al to 2 Al and 1 Sc; C to 1 Sc; N to 1 Al and 1 Sc; Cl to 1 Sc"}}, "at_the_top": {"bonds_to_the_slab_Å": {"Al1–Al(s)": [2.58, 2.8], "Al1–Sc(s)": [2.93], "C2–Sc(s)": [2.54], "N6–Al(s)": [1.99], "N6–Sc(s)": [2.5], "Cl12–Sc(s)": [2.77]}, "own_bonds_Å": {"C2–N6": 1.46, "N6–C7": 1.48, "Al1–Cl11": 2.13, "Al1–Cl12": 2.21}, "bader_charge_e": -1.44, "bader_charges_e": {"Al1": 1.01, "C2": 0.23, "N6": -1.38, "C7": 0.29, "Cl11": -0.81, "Cl12": -0.83}, "work_function_eV": {"clean": 4.43, "with_it": 4.41}, "d_band_centre_of_the_bonded_atoms_when_clean_eV": 1.95, "largest_move_of_a_slab_atom_Å": 0.27, "wavenumbers_cm-1": "114i 52 55 67 89 99 103 129 132 181 192 218 237 261 294 396 468 508 887 1019 1058 1094 1104 1188 1366 1391 1404 1415 1434 1448 2738 2791 2876 2931 2945 2973", "structure_Å": "Al1 0.00 0.00 2.11; C2 2.56 2.65 2.41; H3 1.88 3.34 1.86; H4 3.57 3.12 2.51; H5 2.14 2.58 3.42; N6 2.64 1.35 1.75; C7 3.44 0.46 2.61; H8 4.47 0.84 2.73; H9 3.49 -0.55 2.20; H10 2.98 0.40 3.61; Cl11 -0.27 1.20 3.85; Cl12 0.57 -2.05 2.70; Sc(s) 0.39 -1.92 -0.07; Al(s) 1.83 0.60 0.09; Al(s) -1.13 0.62 -0.12; Sc(s) 3.27 3.03 -0.01"}}, "notes": ["No barrier was sought between the gas and its adsorbed state."], "run_times": ["a search for a fragment's poses with the learned potential PET-MAD (76 atoms): 596 s on 16 vCPUs (AMD EPYC).", "a search for a step's saddles with the learned potential PET-MAD (76 atoms): 1,631 s on 16 vCPUs (AMD EPYC).", "rev-vdW-DF2 search for a saddle and its ends in our DFT code, with the learned potential PET-MAD choosing the steps, 2 runs (76 atoms): 385 to 583 s each on 16 vCPUs (AMD EPYC).", "rev-vdW-DF2 relaxation of a slab in our DFT code (64 atoms): 17 s on 16 vCPUs (AMD EPYC).", "rev-vdW-DF2 single point on a slab in our DFT code, with a search for lower electronic states, 3 runs (64 to 76 atoms): 14 to 155 s each on 16 vCPUs (AMD EPYC).", "r²SCAN+rVV10 single point on a slab in our DFT code, with a search for lower electronic states, 2 runs (64 to 76 atoms): 59 to 70 s each on 16 vCPUs (AMD EPYC).", "optB88-vdW single point on a slab in our DFT code, with a search for lower electronic states, 2 runs (64 to 76 atoms): 23 to 30 s each on 16 vCPUs (AMD EPYC).", "RPBE single point on a slab in our DFT code, with a search for lower electronic states, 2 runs (64 to 76 atoms): 12 to 19 s each on 16 vCPUs (AMD EPYC).", "searches for saddles and their ends with a learned potential, and not DFT (76 atoms): 22 s on one shared H100.", "rev-vdW-DF2 force constants of an adsorbate by finite differences in our DFT code, 2 runs (76 atoms): 272 to 390 s each on 16 vCPUs (AMD EPYC)."]}